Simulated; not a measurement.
{"material": "amorphous SiO₂/largely crystalline HfO₂ with an oxide layer of Be, at 3.6×10¹⁴ cations/cm²", "family": "thinner and thicker dipole layers between amorphous silica and largely crystalline hafnia", "design": {"dopant": "Be", "codopant": null, "share": 50, "cations": 4}, "added_cations_1e14_per_cm2": {"Be": 3.63}, "method": "Learned potentials made this structure. NEP89 quenched the two films, and PET-MAD relaxed them, and then, with every mass set to 25 u, melted the middle of the stack at 5000 K, held it at 3200 K for 4.5 ps, cooled it to 1400 K in 9 ps and then to 100 K, and relaxed it. r²SCAN at 500 eV (PAW, Γ point, dipole correction) then relaxed it for up to 12 steps, towards 0.12 eV/Å. Atoms tagged 0 stayed where the potentials put them, and those tagged 2 moved as one body. The undoped stacks' and crystalline oxides' values were calculated beforehand in the DFT code, with the same PAW files. A threshold shift is the vacuum step of a blank, which is the same stack with a layer of HfO₂, less this stack's. The blank's layer has as many cations as this one. What HSE06 adds to the blank is taken from a blank with eight. No cell was tested for whether bonds still join the silica to the hafnia.", "check_against_measurements": "At this dose the method failed its check. With La, Al and Y, mean shifts from the blank were 0.165 V off, where predicting no shift gives 0.166, though the three came out in the measured order. From the stack with no layer, which wasn't the check's zero, they were 0.05 V off. The measured values were interpolated or scaled from other doses, and the other elements and quantities are unchecked at this one. No measured shift was compared for Be.", "limits": "There is no silicon channel, gate metal or fixed charge, and the layer was put at the interface by hand. The potentials have no explicit long-range electrostatics. PET-MAD's energies favour large dipoles more than r²SCAN's do, so it probably exaggerates differences between layers. The slab's free faces can set its gap. The melt's height is fixed by an assumed volume for each oxide, which the added thickness mostly repeats.", "note": "This is one small glass. Its step scatters from glass to glass by 0.6 to 1.2 V, depending on the layer, so only the mean of many is a prediction. A state's shares are as the DFT code divides it among the atoms, and another division would give other shares.", "zero_of_the_shifts": "The blank only adds HfO₂ to HfO₂, which should shift nothing, yet its vacuum step lies 0.21 ± 0.05 V from that of the stack with no layer, for an unknown cause. So the zero of these shifts is unsure by about that much, and those from the blank were mostly more negative than the measured ones.", "threshold_shift_of_all_cells_V": {"mean": 0.007, "standard_error": 0.064, "cells": 128, "mean_from_the_stack_with_no_layer": 0.22}, "r2SCAN": {"vacuum_step_hafnia_less_silica_eV": -0.592, "slab_gap_eV": 4.294, "highest_filled_state_shares": {"O": 0.96, "Si": 0.0, "Hf": 0.04, "Be": 0.0}, "lowest_empty_state_shares": {"O": 0.43, "Si": 0.03, "Hf": 0.53, "Be": 0.01}, "threshold_shift_V": -0.805, "largest_force_left_eV_per_angstrom": 0.111, "dopants": {"Be": {"effective_coordination_number": 3.5, "oxygen_bond_angstrom": 1.628, "share_of_its_oxygens_on_Si": 0.57, "share_of_its_oxygens_on_Hf": 0.71}}, "Si_O_Si_bridges": 40, "oxygens_on_one_Si": 16, "O_O_bonds": 0}, "structure_from_the_learned_potentials": {"cell_angstrom": [10.5, 10.5, 27.0], "elements": "O Si Si Si O O O Si O O O Si Si O Si O Si Si Si O Si O O Si O O O Si Si O O O O O Si O O Si O O Si O O O O Si O O Si O O O O Si O Si O O O Si Si O O Si O O O O O O O O O O O O O O O Hf O O O Hf O O O Hf O O Hf O Hf O O O O Hf O O O Hf O O Hf O O Hf Hf Hf O O O Hf O Hf O O O O O Hf Hf Hf Hf O O O Hf Hf O O Hf O O O Hf Hf Hf O Hf O O O O Be Be O Be Be O O", "tags": "00111100000110111001000110100110001110100111110011010100111110001101111012212111111212121221211121122221122121122121221212122111122212221121222111111111", "positions_angstrom": [[3.377, 3.662, 5.824], [4.443, 4.417, 6.808], [7.395, 6.898, 8.84], [1.053, 1.183, 12.786], [6.304, 9.178, 14.705], [10.005, 7.751, 12.074], [4.053, 10.207, 8.272], [3.452, 9.07, 7.27], [10.32, 10.194, 5.637], [0.429, 7.787, 6.921], [9.6, 4.135, 7.135], [3.102, 9.727, 12.093], [4.845, 0.068, 9.663], [0.727, 4.237, 5.18], [9.222, 3.646, 14.283], [5.317, 4.042, 10.401], [1.012, 7.402, 11.358], [1.226, 7.245, 8.269], [0.24, 4.218, 8.254], [10.25, 2.989, 15.312], [5.361, 7.169, 6.752], [0.87, 9.965, 8.092], [9.397, 2.346, 5.147], [9.444, 9.226, 12.71], [1.011, 1.313, 9.679], [4.699, 8.564, 6.366], [5.042, 1.374, 14.694], [9.644, 3.925, 5.548], [10.428, 0.563, 8.767], [2.077, 8.508, 11.828], [9.108, 0.176, 9.582], [4.219, 6.012, 6.685], [7.773, 5.666, 7.78], [6.551, 6.678, 5.76], [1.108, 2.726, 10.414], [4.598, 1.663, 9.723], [10.488, 3.714, 9.75], [0.819, 9.331, 6.592], [8.464, 2.484, 13.406], [2.749, 7.837, 8.107], [1.814, 3.294, 6.027], [8.184, 9.452, 11.648], [0.347, 2.449, 11.864], [10.449, 10.498, 12.6], [9.649, 4.523, 12.922], [5.01, 5.389, 13.423], [6.019, 4.172, 6.415], [0.948, 5.666, 8.365], [7.932, 9.644, 10.019], [8.167, 8.348, 9.034], [9.992, 1.498, 7.514], [9.374, 9.047, 14.32], [1.41, 1.772, 5.616], [4.114, 3.194, 9.725], [2.364, 9.515, 6.141], [7.235, 5.285, 6.27], [1.327, 5.949, 11.889], [2.622, 3.283, 10.419], [0.732, 7.672, 9.772], [6.452, 3.689, 11.457], [6.577, 7.639, 14.489], [4.112, 3.984, 8.332], [5.928, 7.349, 8.28], [10.37, 1.303, 5.933], [7.62, 6.335, 10.339], [7.71, 7.171, 13.44], [1.483, 3.366, 7.625], [6.041, 2.418, 12.306], [4.242, 9.766, 10.937], [6.453, 10.247, 9.702], [6.376, 5.062, 12.475], [8.346, 4.826, 5.154], [0.167, 0.396, 16.411], [3.343, 5.347, 20.036], [10.342, 0.096, 20.033], [8.62, 1.743, 18.167], [6.842, 7.875, 19.846], [4.678, 3.643, 17.281], [1.923, 3.326, 16.603], [1.396, 5.393, 16.447], [7.025, 4.521, 17.339], [10.168, 4.421, 17.369], [1.688, 8.939, 16.975], [10.343, 3.873, 21.421], [4.886, 8.921, 17.031], [8.591, 2.58, 21.793], [10.317, 6.793, 16.072], [1.592, 1.21, 20.315], [2.331, 0.65, 11.948], [5.092, 7.832, 21.801], [3.343, 3.872, 21.418], [5.352, 4.382, 14.7], [5.094, 1.209, 20.315], [7.313, 2.043, 15.923], [1.585, 4.737, 14.476], [8.336, 9.199, 17.117], [3.341, 2.621, 19.832], [10.036, 8.972, 16.185], [5.179, 1.316, 18.188], [1.596, 5.02, 21.852], [3.342, 0.094, 20.03], [8.592, 6.465, 20.333], [1.592, 2.579, 21.786], [3.63, 5.134, 12.767], [8.387, 5.95, 12.091], [8.593, 10.276, 21.849], [10.343, 5.349, 20.04], [6.796, 8.179, 17.761], [10.342, 9.129, 21.428], [3.202, 7.781, 17.696], [6.856, 6.918, 15.996], [5.093, 2.578, 21.787], [10.335, 2.625, 19.834], [6.426, 2.62, 14.284], [5.093, 5.019, 21.851], [8.709, 5.589, 16.72], [10.334, 7.876, 19.847], [8.59, 7.833, 21.808], [1.594, 1.848, 14.1], [6.841, 2.623, 19.833], [5.152, 6.653, 18.192], [8.592, 1.212, 20.318], [6.757, 2.551, 17.708], [5.095, 6.461, 20.329], [6.844, 3.872, 21.421], [8.041, 3.801, 11.133], [3.367, 6.258, 16.265], [8.161, 4.626, 14.969], [4.547, 10.112, 15.227], [3.343, 9.128, 21.424], [6.845, 5.348, 20.038], [1.594, 10.275, 21.846], [10.383, 2.274, 17.388], [5.092, 10.274, 21.847], [1.59, 7.833, 21.8], [8.594, 5.021, 21.853], [5.239, 5.365, 16.603], [3.362, 2.157, 17.63], [6.843, 9.127, 21.427], [5.205, 6.878, 14.023], [1.593, 6.462, 20.329], [6.844, 0.094, 20.033], [3.34, 7.872, 19.844], [8.264, 6.763, 18.22], [1.765, 6.408, 18.194], [2.118, 5.269, 13.054], [1.386, 3.144, 14.917], [1.542, 1.303, 18.225], [1.682, 0.051, 16.903], [9.154, 3.154, 12.068], [3.106, 0.578, 16.41], [3.612, 9.537, 13.612]]}, "structure_after_r2SCAN": {"cell_angstrom": [10.5, 10.5, 27.0], "elements": "O Si Si Si O O O Si O O O Si Si O Si O Si Si Si O Si O O Si O O O Si Si O O O O O Si O O Si O O Si O O O O Si O O Si O O O O Si O Si O O O Si Si O O Si O O O O O O O O O O O O O O O Hf O O O Hf O O O Hf O O Hf O Hf O O O O Hf O O O Hf O O Hf O O Hf Hf Hf O O O Hf O Hf O O O O O Hf Hf Hf Hf O O O Hf Hf O O Hf O O O Hf Hf Hf O Hf O O O O Be Be O Be Be O O", "tags": "00111100000110111001000110100110001110100111110011010100111110001101111012212111111212121221211121122221122121122121221212122111122212221121222111111111", "positions_angstrom": [[3.377, 3.662, 5.824], [4.443, 4.417, 6.808], [7.382, 6.887, 8.852], [0.986, 1.21, 12.806], [6.129, 9.173, 14.703], [9.945, 7.774, 12.073], [4.053, 10.207, 8.272], [3.452, 9.07, 7.27], [10.32, 10.194, 5.637], [0.429, 7.787, 6.921], [9.6, 4.135, 7.135], [3.034, 9.762, 12.09], [4.821, 0.076, 9.671], [0.727, 4.237, 5.18], [9.114, 3.67, 14.289], [5.282, 4.041, 10.419], [0.952, 7.427, 11.355], [1.226, 7.245, 8.269], [0.24, 4.218, 8.254], [10.136, 3.032, 15.331], [5.361, 7.169, 6.752], [0.87, 9.965, 8.092], [9.397, 2.346, 5.147], [9.38, 9.248, 12.703], [0.99, 1.319, 9.692], [4.699, 8.564, 6.366], [4.938, 1.388, 14.735], [9.644, 3.925, 5.548], [10.428, 0.563, 8.767], [2.0, 8.562, 11.787], [9.097, 0.161, 9.559], [4.219, 6.012, 6.685], [7.773, 5.666, 7.78], [6.551, 6.678, 5.76], [1.081, 2.732, 10.427], [4.578, 1.671, 9.715], [10.47, 3.716, 9.746], [0.819, 9.331, 6.592], [8.399, 2.49, 13.41], [2.749, 7.837, 8.107], [1.814, 3.294, 6.027], [8.135, 9.472, 11.632], [0.301, 2.471, 11.867], [10.394, 10.516, 12.606], [9.57, 4.545, 12.936], [4.908, 5.345, 13.422], [6.019, 4.172, 6.415], [0.948, 5.666, 8.365], [7.91, 9.643, 10.002], [8.159, 8.333, 9.038], [9.992, 1.498, 7.514], [9.254, 9.062, 14.302], [1.41, 1.772, 5.616], [4.087, 3.199, 9.728], [2.364, 9.515, 6.141], [7.235, 5.285, 6.27], [1.282, 5.988, 11.911], [2.595, 3.288, 10.415], [0.689, 7.666, 9.76], [6.405, 3.653, 11.473], [6.411, 7.636, 14.483], [4.112, 3.984, 8.332], [5.928, 7.349, 8.28], [10.37, 1.303, 5.933], [7.561, 6.333, 10.358], [7.576, 7.192, 13.448], [1.483, 3.366, 7.625], [5.979, 2.379, 12.309], [4.196, 9.801, 10.952], [6.426, 10.241, 9.692], [6.307, 5.015, 12.511], [8.346, 4.826, 5.154], [-0.026, 0.414, 16.413], [3.134, 5.359, 20.046], [10.133, 0.108, 20.043], [8.42, 1.742, 18.19], [6.633, 7.886, 19.856], [4.5, 3.647, 17.312], [1.763, 3.359, 16.63], [1.212, 5.411, 16.454], [6.849, 4.528, 17.33], [9.966, 4.425, 17.388], [1.491, 8.957, 16.996], [10.134, 3.885, 21.432], [4.702, 8.925, 17.034], [8.382, 2.591, 21.803], [10.137, 6.801, 16.079], [1.384, 1.222, 20.325], [2.278, 0.695, 11.973], [4.883, 7.844, 21.811], [3.134, 3.884, 21.428], [5.229, 4.371, 14.722], [4.885, 1.221, 20.326], [7.193, 2.078, 15.946], [1.475, 4.755, 14.481], [8.161, 9.169, 17.1], [3.132, 2.632, 19.842], [9.874, 8.995, 16.187], [4.987, 1.317, 18.189], [1.388, 5.031, 21.862], [3.134, 0.106, 20.04], [8.384, 6.477, 20.343], [1.383, 2.591, 21.796], [3.539, 5.044, 12.755], [8.282, 5.957, 12.134], [8.384, 10.288, 21.859], [10.134, 5.361, 20.05], [6.611, 8.174, 17.773], [10.133, 9.141, 21.438], [3.019, 7.789, 17.707], [6.664, 6.914, 15.99], [4.884, 2.59, 21.798], [10.126, 2.636, 19.844], [6.331, 2.621, 14.294], [4.884, 5.03, 21.861], [8.526, 5.599, 16.728], [10.125, 7.888, 19.857], [8.381, 7.845, 21.818], [1.486, 1.874, 14.134], [6.632, 2.634, 19.843], [4.955, 6.656, 18.201], [8.383, 1.224, 20.328], [6.562, 2.566, 17.721], [4.886, 6.473, 20.339], [6.635, 3.883, 21.431], [7.986, 3.786, 11.133], [3.187, 6.284, 16.27], [8.02, 4.633, 14.949], [4.386, 10.137, 15.251], [3.134, 9.139, 21.435], [6.636, 5.359, 20.048], [1.385, 10.286, 21.856], [10.177, 2.28, 17.414], [4.883, 10.286, 21.857], [1.381, 7.845, 21.81], [8.386, 5.032, 21.863], [5.046, 5.36, 16.621], [3.17, 2.161, 17.646], [6.634, 9.139, 21.437], [5.066, 6.856, 13.971], [1.384, 6.474, 20.34], [6.635, 0.106, 20.043], [3.132, 7.884, 19.854], [8.058, 6.758, 18.23], [1.586, 6.412, 18.196], [2.035, 5.256, 13.069], [1.264, 3.171, 14.953], [1.344, 1.305, 18.23], [1.487, 0.072, 16.924], [9.098, 3.166, 12.08], [2.918, 0.582, 16.416], [3.494, 9.542, 13.618]]}, "run_times": ["melt and quench of 2 cells with the learned potential PET-MAD, 64 runs (152 atoms): 2,042 to 4,110 s each on 4 vCPUs (AMD EPYC, Intel Xeon).", "r²SCAN relaxation, 128 runs (152 atoms): 95 to 919 s each on 16 vCPUs (AMD EPYC, Intel Xeon).", "HSE06 single point, 4 runs (152 atoms): 384 to 696 s each on 16 vCPUs (AMD EPYC, Intel Xeon)."]}